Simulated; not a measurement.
{"formula": "Ca2IrZn3Ga4", "space_group": "P-4m2", "property": "relaxed structure and formation energy", "method": {"name": "r²SCAN", "program": "dft", "known_error": "On alloys and other crystals with few anions or none in our tests, it missed measured formation enthalpies by 0.05 eV per atom and volumes by 1.5% on average. Its competing phases and elements may have used any of our builds. Put on one zero, their energies agreed within 0.13 meV per atom in nine of ten, but about one magnetic run in fifty ended in another state."}, "notes": ["A learned potential took the relaxation's first steps, and DFT finished it. No distortion of lower symmetry was looked for, except any that an order of spins or orbitals brings, so the crystal may be unstable against one.", "The values with spin–orbit coupling rest on a further run, with no atom moved. All the others leave it out.", "The hull is built from a list of measured and predicted phases of these elements, in the same method. Most of those were relaxed by a learned potential and then loosely by DFT, which in a few left the potential's cell as it was.", "In our tests the cohesive energies of 22 transition metals missed by 0.4 eV per atom on average, and a compound carries its elements' errors in proportion.", "The states at the Fermi level are averaged over about 0.1 eV.", "A label such as Zn1 counts that element's sites, in the structure's order.", "The formation energy is relative to fcc Ca, fcc Ir, hcp Zn and α-Ga.", "Our list of phases has no other structure of this formula, so none was compared."], "values": {"formation_energy_eV_per_atom": -0.435, "energy_above_hull_meV_per_atom": 65, "cohesive_energy_eV_per_atom": 3.14, "band_gap_eV": 0.0, "states_at_fermi_level_per_eV_per_atom": 0.38, "unenhanced_sommerfeld_coefficient_mJ_per_K2_per_mol_of_atoms": 0.89, "density_g_per_cm3": 6.71, "volume_Å3_per_atom": 18.49, "magnetic_order": "none", "formation_energy_with_spin_orbit_eV_per_atom": -0.433, "band_gap_with_spin_orbit_eV": 0.0, "states_at_fermi_level_with_spin_orbit_per_eV_per_atom": 0.37, "dimensions_of_bonding": 3, "is_polar": false, "nearest_neighbours_Å": {"Zn–Ga": 2.47, "Ir–Ga": 2.5, "Ca–Zn": 3.18}, "neighbours": {"Ca": "6 Zn (4 at 3.18 and 2 at 3.36 Å), 8 Ga (4 at 3.20 and 4 at 3.41 Å) and 2 Ir at 3.36 Å", "Ir": "4 Ga at 2.50 Å, 4 Zn at 2.94 Å and 4 Ca at 3.36 Å [distorted cuboctahedron]", "Zn1": "4 Ga at 2.50 Å, 4 Ir at 2.94 Å and 4 Ca at 3.36 Å [distorted cuboctahedron]", "Zn2": "5 Ga (1 at 2.47 and 4 at 2.56 Å) and 4 Ca at 3.18 Å", "Ga1 and Ga2": "4 Zn at 2.56 Å, 4 Ga at 2.94 Å and 4 Ca at 3.41 Å [distorted cuboctahedron]", "Ga3": "3 Zn (1 at 2.47 and 2 at 2.50 Å), 2 Ir at 2.50 Å and 4 Ca at 3.20 Å"}, "lowest_mixture_of_other_formulas": [{"formula": "Ca4Zn51", "space_group": "R-3", "share_of_atoms": 0.324, "formation_energy_eV_per_atom": -0.196, "structure_is_from": "the Materials Project"}, {"formula": "Ca2IrGa3", "space_group": "P6_3/mmc", "share_of_atoms": 0.269, "formation_energy_eV_per_atom": -0.687, "structure_is_from": "Alexandria"}, {"formula": "Ca2Ir3Ga9", "space_group": "Cmcm", "share_of_atoms": 0.257, "formation_energy_eV_per_atom": -0.627, "structure_is_by_analogy": true}, {"formula": "CaGa2", "space_group": "P6_3/mmc", "share_of_atoms": 0.15, "formation_energy_eV_per_atom": -0.601, "structure_is_from": "the Materials Project"}], "energy_above_that_mixture_meV_per_atom": 65}, "structure": {"cell": {"a": 4.159, "c": 10.69}, "sites": [["Ca", "2g", 0, 0.5, 0.2467], ["Ir", "1a", 0, 0, 0], ["Zn", "1b", 0.5, 0.5, 0], ["Zn", "2g", 0, 0.5, 0.6389], ["Ga", "1c", 0.5, 0.5, 0.5], ["Ga", "1d", 0, 0, 0.5], ["Ga", "2g", 0, 0.5, 0.8703]], "relaxed_in": "r²SCAN", "before_relaxation": {"source": "a calculated one from the Alexandria database", "space_group": "P-4m2", "cell": {"a": 4.164, "c": 11.002}, "sites": [["Ca", "2g", 0, 0.5, 0.2427], ["Ir", "1a", 0, 0, 0], ["Zn", "1b", 0.5, 0.5, 0], ["Zn", "2g", 0, 0.5, 0.6421], ["Ga", "1c", 0.5, 0.5, 0.5], ["Ga", "1d", 0, 0, 0.5], ["Ga", "2g", 0, 0.5, 0.869]]}}, "notes_on_the_results": {"notes": ["No lower state came from starting with parallel or opposed spins."]}, "run_times": {"relaxation_and_ground_state": ["The learned potential PET-MAD, first guess at the structure, which DFT may not use (10 atoms): 19 s on 4 vCPUs (AMD EPYC).", "r²SCAN single point, 8 runs (10 atoms): from 10 s (200 k-points, light settings) to 24 s (196 k-points, spin-polarised, light settings) on 4 vCPUs (AMD EPYC), summing to 2.4 min.", "r²SCAN single point, 3 runs (20 atoms, spin-polarised, light settings): from 10 s (100 k-points) to 31 s (128 k-points) on 16 vCPUs, summing to 54 s.", "r²SCAN relaxation (10 atoms, 196 k-points, 6 steps): 30 s on 4 vCPUs (AMD EPYC).", "r²SCAN relaxation (10 atoms, 486 k-points, 5 steps): 17 s on 16 vCPUs (AMD EPYC).", "r²SCAN single point with band energies (10 atoms, 256 k-points, bands at 126 k-points): 15 s on 16 vCPUs (AMD EPYC).", "r²SCAN single point with density of states (10 atoms, 147 k-points, 1,176-point k-mesh for the density of states): 26 s on 4 vCPUs (AMD EPYC).", "r²SCAN+SOC single point with density of states (10 atoms, 147 k-points, 1,176-point k-mesh for the density of states): 42 s on 16 vCPUs (AMD EPYC).", "Together these used 49 vCPU-minutes."]}}